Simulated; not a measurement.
{"formula": "K2Zn(CN)4", "space_group": "Fd-3m", "property": "relaxed structure and ground state", "method": {"name": "r²SCAN", "program": "VASP 6.6.1", "in_general": "The crystal is relaxed with density functional theory in VASP, a plane-wave PAW code, using r²SCAN, a meta-GGA functional, with spin. DFT starts from a learned potential's guess (PET-MAD or PET-OMat) where that lies near the starting structure, and from the starting structure too where the guess goes far. A few collinear magnetic orders are tried wherever a moment survives, and the relaxation keeps the starting symmetry unless such an order lowers it. All this is at 0 K, for perfectly ordered crystals, without zero-point energy, spin–orbit coupling, a Hubbard U or long-range dispersion forces. VASP gives the energies, forces and stresses, and our own optimiser moves the atoms and the cell, with the stress corrected for the finite cutoff."}, "values": {"volume_Å3_per_atom": 22.24, "density_g_per_cm3": 1.68, "formation_energy_eV_per_atom": -0.203, "cohesive_energy_eV_per_atom": 5.0, "band_gap_eV": 6.56, "least_direct_gap_eV": 6.63, "magnetic_order": "none"}, "structure": {"origin_choice": 2, "cell": {"a": 12.508}, "sites": [["K", "16c", 0, 0, 0], ["Zn", "8b", 0.375, 0.375, 0.375], ["C", "32e", 0.2828, 0.2828, 0.2828], ["N", "32e", 0.2292, 0.2292, 0.2292]], "relaxed_in": "r²SCAN", "starting_structure": "a calculated one from the Materials Project", "before_relaxation": {"space_group": "Fd-3m", "origin_choice": 2, "cell": {"a": 12.698}, "sites": [["K", "16c", 0, 0, 0], ["Zn", "8b", 0.375, 0.375, 0.375], ["C", "32e", 0.2835, 0.2835, 0.2835], ["N", "32e", 0.2301, 0.2301, 0.2301]]}}, "notes_on_the_results": {"notes": ["Relaxed K₂Zn(CN)₄: space group Fd-3m, 22 atoms in the primitive cell, 22.24 Å³ per atom, 1.68 g/cm³", "Neighbours: K has 6 N at 2.89 Å [KN₆ octahedron, angles 79 to 101°]. Zn has 4 C at 2.00 Å [ZnC₄ tetrahedron]. C has 1 N at 1.16 Å and 1 Zn at 2.00 Å (N–C–Zn 180°). N has 1 C at 1.16 Å and 3 K at 2.89 Å.", "Formation energy: −0.203 eV per atom, from bcc K (space group Im-3m), hcp Zn (space group P6_3/mmc), graphite (space group P6_3/mmc) and N₂ molecules.", "Magnetism: no moments survive from a start with parallel spins.", "Band gap (r²SCAN): 6.56 eV, indirect, from X to Γ. The least direct gap is 6.63 eV, at X."]}, "run_times": {"this_calculation": ["The learned potential PET-MAD, first guess at the structure, which DFT may not use (22 atoms): 9 s on 4 vCPUs (AMD EPYC).", "VASP, r²SCAN single point, 2 runs (22 atoms): 4.1 min (2×2×2 k-mesh, spin-polarised, light settings) and 4.5 min (4×4×4 k-mesh) on 4 vCPUs (Intel Xeon).", "The learned potential PET-OMat, finite-difference Hessian to precondition DFT's relaxation (22 atoms): 10 s on 4 vCPUs (AMD EPYC).", "VASP, r²SCAN relaxation (22 atoms, 2×2×2 k-mesh, 3 steps): 4.2 min on 16 vCPUs (AMD EPYC).", "VASP, r²SCAN single point with band energies (22 atoms, 3×3×3 k-mesh, bands at 51 k-points): 11 min on 16 vCPUs (AMD EPYC).", "Together these used 4.5 vCPU-hours."]}}